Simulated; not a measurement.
{"formula": "CuF2", "space_group": "P2_1/c", "property": "relaxed structure and ground state", "method": {"name": "r²SCANh", "program": "dft", "in_general": "The crystal is relaxed with density functional theory in a plane-wave PAW code, using r²SCANh, a hybrid of r²SCAN with a tenth of exact exchange, with spin. DFT starts from a learned potential's guess (PET-MAD or PET-OMat) where that lies near the starting structure, and from the starting structure too where the guess goes far. A few collinear magnetic orders are tried wherever a moment survives, and the relaxation keeps the starting symmetry unless such an order lowers it. All this is at 0 K, for perfectly ordered crystals, without zero-point energy, spin–orbit coupling, a Hubbard U or long-range dispersion forces. Here r²SCAN relaxes each crystal first and searches its magnetic orders. r²SCANh then relaxes it again on a coarser k-mesh, and its energy is corrected to the usual mesh by the change that r²SCAN shows between the two. That leaves an error of about 2 meV per atom in an insulator, and up to 20 in a metal. Where both functionals give a crystal no moments and a gap of over 0.15 eV, and r²SCAN shows that the coarser mesh displaces its structure, that is corrected in the same way."}, "structure": {"cell": {"a": 3.32, "b": 4.522, "c": 5.304, "beta": 120.88}, "sites": [["Cu", "2a", 0, 0, 0], ["F", "4e", 0.2499, 0.1996, 0.7914]], "relaxed_in": "r²SCANh", "starting_structure": "a measured one from the Crystallography Open Database", "before_relaxation": {"space_group": "P2_1/c", "cell": {"a": 3.309, "b": 4.569, "c": 5.362, "beta": 121.11}, "sites": [["Cu", "2a", 0, 0, 0], ["F", "4e", 0.2558, 0.2032, 0.7951]]}}, "values": {"volume_Å3_per_atom": 11.39, "density_g_per_cm3": 4.94, "formation_energy_eV_per_atom": -1.955, "band_gap_eV": 3.27, "least_direct_gap_eV": 3.48, "magnetic_order": "antiferromagnetic", "net_spin_moment_μB_per_formula_unit": 0.0, "largest_atomic_spin_moment_μB": 0.8}, "measured": ["Measured at an unlisted temperature: a = 3.309 Å, b = 4.569 Å, c = 5.362 Å and β = 121.11° (Fischer et al., Journal of Physics and Chemistry of Solids 35, 1683, 1974; COD 1533167). The relaxed volume is 1.5% smaller. In the measured cell, the relaxed fractional coordinates put every atom within 0.03 Å of its measured place."], "notes_on_the_results": {"notes": ["Relaxed CuF₂: space group P2_1/c, 6 atoms in the primitive cell, 11.39 Å³ per atom, 4.94 g/cm³", "Neighbours: Cu has 6 F (2 at 1.90, 2 at 1.92 and 2 at 2.33 Å) [CuF₆ octahedron, uneven bonds, angles 77 to 103°]. F has 3 Cu (1 at 1.90, 1 at 1.92 and 1 at 2.33 Å, the nearest two 132° apart). The shortest Cu–Cu distance is 3.32 Å.", "The strongest bonds, judged by their lengths, form a three-dimensional network, which would be layers without the Cu–F bonds of 2.33 Å or more.", "Formation energy: −1.955 eV per atom, from fcc Cu (space group Fm-3m) and F₂ molecules.", "Magnetism: antiferromagnetic, with no net moment. Spins are opposed in all of the Cu–Cu pairs at 3.32 Å and in all at 3.48 Å. The spins form alternating (1 0 −2) layers, 2.5 Å apart. The moments within atomic spheres, whose radii are about 0.4 of each atom's shortest bond and so grow with it, are Cu ±0.80 μB. r²SCAN searched the magnetic orders from 11 collinear starts, and its best with opposed spins was then relaxed in r²SCANh, as were parallel spins. In r²SCANh it lies 21 meV per Cu below them. In r²SCAN itself, the best order with opposed spins lies 27 meV per Cu below parallel spins.", "r²SCAN had relaxed the crystal to 11.48 Å³ per atom.", "Band gap (r²SCANh): 3.27 eV, indirect. The least direct gap is 3.48 eV. That is in the zone of the magnetic cell, which is twice as large as the crystal's primitive cell and folds its bands. On this structure r²SCAN's gap is 1.34 eV, and its least direct gap is 1.54 eV."]}, "run_times": {"this_calculation": ["r²SCAN single point, 20 runs: from 5 s (6 atoms, 160 k-points, light settings) to 19 s (12 atoms, 80 k-points, spin-polarised, light settings) on 4 vCPUs, summing to 3.5 min.", "r²SCAN single point, 2 runs (12 atoms, spin-polarised): 5 s (96 k-points, light settings) and 6 s (294 k-points) on 16 vCPUs.", "r²SCAN relaxation, 4 runs (spin-polarised): from 7 s (12 atoms, 294 k-points, 2 steps) to 13 s (12 atoms, 72 k-points, 5 steps) on 16 vCPUs (Intel Xeon), summing to 42 s.", "r²SCANh single point, 2 runs (spin-polarised): 11 s (6 atoms, 96 k-points) and 22 s (12 atoms, 48 k-points) on 16 vCPUs (AMD EPYC).", "PBEsol+U single point, 4 runs (spin-polarised): from 3 s (6 atoms, 40 k-points) to 5 s (12 atoms, 24 k-points) on 4 vCPUs (AMD EPYC), summing to 16 s.", "PBEsol+U search for the lowest filling of the orbitals, 2 runs (spin-polarised, light settings): 8 s (12 atoms, 24 k-points) and 9 s (6 atoms, 40 k-points) on 4 vCPUs (AMD EPYC).", "r²SCANh single point, 2 runs (spin-polarised): 36 s (6 atoms, 96 k-points) and 97 s (12 atoms, 48 k-points) on 16 vCPUs.", "r²SCANh relaxation, 2 runs (spin-polarised): 24 s (6 atoms, 96 k-points, 5 steps) and 65 s (12 atoms, 48 k-points, 6 steps) on 16 vCPUs.", "r²SCAN single point with band energies, 2 runs (12 atoms, 294 k-points, spin-polarised): 8 s (bands at 15 k-points) and 13 s (bands at 153 k-points) on 16 vCPUs (AMD EPYC).", "r²SCANh single point with band energies (12 atoms, 75 k-points, bands at 4 k-points, spin-polarised): 36 s on 16 vCPUs (AMD EPYC).", "Together these used 1.9 vCPU-hours."]}}